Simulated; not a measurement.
{"material": "amorphous Er₀.₇Si₀.₃O₁.₆₅ on monolayer WS₂", "family": "amorphous insulators on monolayer channels", "design": {"channel": "WS2", "host": "Er", "guest": "Si", "share": 0.3, "nitrogen": 0}, "what": "one periodic stack of amorphous Er₀.₇Si₀.₃O₁.₆₅ and monolayer WS₂, with two interfaces", "formula": "Er30W12H8O75S24Si13", "method": "A stack is periodic, with one perfect trigonal prismatic sheet of 12 formula units between the two faces of a film of the insulator. The film was melted and quenched alone by the learned potential PET-MAD, with every mass set to 25 u, and four hydrogens on each face, which extra anions balance (two H₂O in an oxide). Restraints kept it within 21 Å, the anions apart, and each hydrogen on an anion near its face. That potential, with D3's dispersion, laid the sheet on the film and set the stack's height. Then r²SCAN+rVV10 relaxed its atoms for up to about eight steps at Γ, and r²SCAN at one other k-point lined up the sheet and the film's middle by the potentials at their atoms. The insulator's edges are medians over 6 cells of the glass alone, which PET-MAD quenched and r²SCAN relaxed. They are from PBE0 with 1/ε∞ of exact exchange, in one snapshot of PET-MAD's zero-point and 300 K vibrations. The sheet is cut from the 2H crystal, as r²SCAN+rVV10 relaxes that. Its edges are the free sheet's in HSE06, each moved as spin–orbit coupling moves r²SCAN's. The code is our DFT code, but for the crystal, the spin–orbit shifts and the glass's ε∞, which are VASP's.", "check_against_measurements": {"summary": "This method failed its check, against 20 barriers for holes by photoemission on MoS₂ and WS₂ of one or more layers. A change of insulator was 1.31 eV off (root mean square), where 0.5 was allowed and predicting no change gives 1.28. The values were 1.0 eV off, and the worst, one each of TiO₂ and ZnO, 2.5 eV. Three changes of channel on silica were 0.95 eV off, against 0.57. Six conduction edges by internal photoemission were from 0.4 eV too low to 1.4 eV too high. These figures are from before hydrogen was tethered to the anions in the melt. The channel's gap, which the barrier for electrons subtracts, is unchecked, as are the density, the permittivity and the bonds.", "properties": {}}, "known_limit": "Where our DFT code holds a lanthanide's 4f shell in the core, it uses pslibrary's PAW files with an added f projector. That projector was set by agreement with VASP, so a repeat in VASP isn't wholly independent.", "caveats": ["The barriers rest on the dipoles of the film's faces, which the potential and the assumed amount of hydrogen set, and the standard errors leave that out. The potential feels no long-range field, and nothing keeps a film unpolarised. So a stack's barriers are for the film's middle, between faces whose own can differ by 2 eV. An insulator that is grown on a sheet may meet it quite differently, and its screening of the sheet's gap isn't included.", "A stack has a gap if r²SCAN gives it over 0.3 eV at its one k-point. The others are averaged in, and the mean is unsound if they are the majority.", "The learned potential treated Er as Y. DFT has Er with its 4f shell in the core, so the edges leave out any 4f levels.", "By our own rule, a cell is partly crystallised if its cations' strongest Bragg peak is over half a perfect crystal's. Glassy ones have 0.15 to 0.4 of it, and some lie between.", "The hybrid's gaps of these glasses can miss those of real films by about 2 eV either way. Silica's is 9.9 eV against a measured 8.9 (Afanas'ev and Stesmans, 2000).", "The quick quench leaves defects in some films, such as molecules of water, or silicon with under four anions."], "this_stack": {"electron_barrier_ev": 2.766, "hole_barrier_ev": 1.625, "r2scan_gap_at_one_k_point_ev": 2.438}, "mean_of_all_stacks": {"electron_barrier_ev": 2.783, "hole_barrier_ev": 1.609, "percent_with_a_gap": 100.0}, "partly_crystallised": false, "strongest_bragg_peak_of_the_cations": 0.201, "closest_pair_across_without_hydrogen": {"atoms": "S–O", "angstrom": 2.89}, "hydrogens_on_no_anion": 0, "quench_ps": 14.1, "structure_from_learned_potential": {"lattice_angstrom": [[10.97, 0.0, 0.0], [-5.485, 9.5, 0.0], [0.0, 0.0, 25.411]], "sites_fractional": [["W", 0.1631, 0.6761, 0.0571], ["S", 0.8299, 0.3423, 0.997], ["S", 0.8299, 0.344, 0.1187], ["W", 0.3293, 0.0091, 0.0572], ["S", 0.9958, 0.6754, 0.9955], ["S", 0.9969, 0.6766, 0.1188], ["W", 0.1633, 0.1756, 0.0573], ["S", 0.8296, 0.8426, 0.9957], ["S", 0.8308, 0.844, 0.1189], ["W", 0.3298, 0.5084, 0.0573], ["S", 0.9968, 0.1761, 0.9956], ["S", 0.9961, 0.1758, 0.1188], ["W", 0.4961, 0.8424, 0.0569], ["S", 0.1635, 0.5091, 0.9958], ["S", 0.1642, 0.5102, 0.1186], ["W", 0.496, 0.3416, 0.0577], ["S", 0.1635, 0.0094, 0.9955], ["S", 0.1631, 0.0093, 0.1188], ["W", 0.6639, 0.6773, 0.0578], ["S", 0.3306, 0.3421, 0.9958], ["S", 0.3298, 0.3421, 0.119], ["W", 0.8301, 0.0093, 0.0572], ["S", 0.4969, 0.6757, 0.9959], ["S", 0.4962, 0.6761, 0.1183], ["W", 0.6622, 0.1752, 0.0578], ["S", 0.3302, 0.8429, 0.9955], ["S", 0.3296, 0.8431, 0.1183], ["W", 0.8304, 0.5105, 0.0576], ["S", 0.4966, 0.1756, 0.9963], ["S", 0.4958, 0.1746, 0.119], ["W", 0.9968, 0.8428, 0.0571], ["S", 0.6624, 0.5105, 0.9972], ["S", 0.6633, 0.5099, 0.1189], ["W", 0.9974, 0.3428, 0.0575], ["S", 0.6633, 0.0098, 0.9959], ["S", 0.6623, 0.0081, 0.1186], ["Er", 0.8437, 0.1729, 0.5774], ["O", 0.9244, 0.3478, 0.5106], ["O", 0.5995, 0.4665, 0.3698], ["Er", 0.712, 0.3368, 0.5244], ["Er", 0.0321, 0.6044, 0.518], ["O", 0.4618, 0.1962, 0.8407], ["Er", 0.563, 0.9983, 0.2675], ["O", 0.405, 0.8645, 0.3284], ["Si", 0.4413, 0.3351, 0.4885], ["Si", 0.8264, 0.2007, 0.8222], ["Si", 0.31, 0.8285, 0.7505], ["Er", 0.13, 0.5674, 0.6675], ["O", 0.6044, 0.226, 0.3094], ["O", 0.7962, 0.1802, 0.7569], ["O", 0.3531, 0.0723, 0.5823], ["O", 0.1218, 0.8438, 0.5203], ["Er", 0.2678, 0.2594, 0.7142], ["O", 0.7478, 0.1826, 0.22], ["Er", 0.9103, 0.9585, 0.6476], ["O", 0.4925, 0.6402, 0.5926], ["O", 0.6046, 0.336, 0.2258], ["O", 0.6818, 0.1675, 0.8513], ["O", 0.0333, 0.0033, 0.8656], ["O", 0.74, 0.7357, 0.6721], ["Er", 0.1102, 0.2249, 0.836], ["O", 0.2075, 0.4315, 0.6089], ["O", 0.7911, 0.3352, 0.6057], ["Er", 0.6019, 0.4962, 0.7629], ["O", 0.5112, 0.2429, 0.4633], ["Er", 0.9604, 0.552, 0.7969], ["O", 0.064, 0.4658, 0.2443], ["O", 0.5511, 0.4199, 0.5361], ["Er", 0.3966, 0.6252, 0.7976], ["O", 0.4361, 0.7855, 0.2274], ["O", 0.7216, 0.5028, 0.6824], ["O", 0.9937, 0.759, 0.6763], ["Er", 0.6561, 0.287, 0.3915], ["O", 0.1161, 0.5716, 0.4355], ["Si", 0.3734, 0.1332, 0.7863], ["O", 0.6168, 0.6848, 0.8094], ["O", 0.7738, 0.0193, 0.5035], ["O", 0.2388, 0.8678, 0.4104], ["O", 0.3874, 0.4509, 0.7614], ["O", 0.9467, 0.4706, 0.7176], ["O", 0.555, 0.0815, 0.6537], ["O", 0.7112, 0.3953, 0.8021], ["Er", 0.8208, 0.9013, 0.333], ["Er", 0.9793, 0.6105, 0.3763], ["Si", 0.1254, 0.1016, 0.3918], ["O", 0.1039, 0.6465, 0.5964], ["O", 0.8157, 0.5446, 0.3043], ["Si", 0.6977, 0.9965, 0.4454], ["Si", 0.4829, 0.0441, 0.5949], ["Er", 0.9795, 0.332, 0.4276], ["Si", 0.4854, 0.2394, 0.2717], ["O", 0.0056, 0.1074, 0.5679], ["O", 0.7063, 0.9373, 0.6103], ["O", 0.2722, 0.8128, 0.6877], ["Er", 0.6954, 0.5898, 0.4552], ["Si", 0.6305, 0.2825, 0.8492], ["O", 0.8796, 0.9874, 0.7366], ["O", 0.3232, 0.9685, 0.7778], ["Er", 0.3428, 0.7445, 0.4031], ["O", 0.7481, 0.0183, 0.2965], ["Er", 0.7019, 0.6252, 0.5879], ["O", 0.8231, 0.573, 0.5302], ["O", 0.3841, 0.0723, 0.2599], ["O", 0.1172, 0.2466, 0.3933], ["O", 0.8983, 0.3814, 0.3553], ["O", 0.6729, 0.6901, 0.3033], ["O", 0.8372, 0.6737, 0.76], ["O", 0.5278, 0.8818, 0.4557], ["O", 0.3185, 0.568, 0.3497], ["O", 0.3605, 0.6155, 0.6799], ["O", 0.9378, 0.7126, 0.8504], ["O", 0.8298, 0.6999, 0.383], ["Si", 0.9157, 0.1503, 0.7283], ["O", 0.4492, 0.455, 0.449], ["Er", 0.5714, 0.8377, 0.5419], ["O", 0.7654, 0.9242, 0.4107], ["O", 0.2342, 0.1479, 0.7912], ["O", 0.0702, 0.01, 0.4456], ["Er", 0.8444, 0.8491, 0.8126], ["Er", 0.2715, 0.0154, 0.4735], ["O", 0.9532, 0.3588, 0.8338], ["Er", 0.5176, 0.8536, 0.668], ["Er", 0.7374, 0.3049, 0.6859], ["O", 0.9181, 0.8257, 0.5864], ["O", 0.4039, 0.3164, 0.2917], ["Er", 0.2635, 0.6485, 0.2814], ["Er", 0.228, 0.2292, 0.5876], ["O", 0.463, 0.2391, 0.7381], ["Si", 0.3692, 0.5235, 0.6307], ["O", 0.2839, 0.222, 0.5056], ["O", 0.294, 0.15, 0.3877], ["O", 0.7321, 0.1512, 0.4253], ["O", 0.4014, 0.3968, 0.6453], ["Er", 0.1483, 0.861, 0.6118], ["Si", 0.72, 0.5957, 0.3345], ["Er", 0.363, 0.395, 0.3643], ["O", 0.1518, 0.0865, 0.6545], ["O", 0.074, 0.2555, 0.7505], ["O", 0.0573, 1.0, 0.3404], ["Er", 0.8348, 0.3705, 0.2712], ["O", 0.6605, 0.368, 0.9041], ["O", 0.9012, 0.1758, 0.6663], ["O", 0.6036, 0.1051, 0.5489], ["O", 0.8017, 0.4616, 0.4394], ["O", 0.4635, 0.836, 0.7547], ["O", 0.2017, 0.6805, 0.7806], ["O", 0.4171, 0.8703, 0.5914], ["O", 0.6999, 0.739, 0.5129], ["Er", 0.9236, 0.9265, 0.5128], ["Si", 0.8355, 0.6707, 0.6958], ["Er", 0.2461, 0.9462, 0.3296], ["O", 0.2641, 0.4562, 0.8607], ["O", 0.1249, 0.7188, 0.3127], ["O", 0.8745, 0.0887, 0.837], ["H", 0.4635, 0.7576, 0.1955], ["H", 0.0742, 0.4357, 0.2096], ["H", 0.5884, 0.3984, 0.204], ["H", 0.8045, 0.1386, 0.2256], ["H", 0.2398, 0.4831, 0.8935], ["H", 0.7389, 0.3772, 0.9243], ["H", 0.1005, 0.9716, 0.8673], ["H", 0.9636, 0.7299, 0.887]]}, "structure_after_r2scan": {"lattice_angstrom": [[10.97, 0.0, 0.0], [-5.485, 9.5, 0.0], [0.0, 0.0, 25.411]], "sites_fractional": [["W", 0.1467, 0.6927, 0.0526], ["S", 0.8148, 0.3586, 0.9918], ["S", 0.8135, 0.3596, 0.115], ["W", 0.3126, 0.0256, 0.053], ["S", 0.9795, 0.6922, 0.9909], ["S", 0.9803, 0.693, 0.1144], ["W", 0.1464, 0.1922, 0.0529], ["S", 0.8129, 0.8592, 0.9909], ["S", 0.814, 0.8603, 0.1147], ["W", 0.3135, 0.5255, 0.0527], ["S", 0.9803, 0.1929, 0.9909], ["S", 0.9796, 0.1919, 0.1148], ["W", 0.4797, 0.8595, 0.0525], ["S", 0.1466, 0.5254, 0.991], ["S", 0.1475, 0.5266, 0.1146], ["W", 0.4798, 0.3587, 0.0532], ["S", 0.1467, 0.026, 0.9909], ["S", 0.1461, 0.0255, 0.1147], ["W", 0.6471, 0.6935, 0.0533], ["S", 0.3135, 0.3586, 0.9911], ["S", 0.313, 0.3589, 0.1148], ["W", 0.813, 0.026, 0.0527], ["S", 0.4804, 0.6926, 0.991], ["S", 0.4797, 0.6928, 0.1142], ["W", 0.6464, 0.1924, 0.0531], ["S", 0.3129, 0.8595, 0.9908], ["S", 0.3128, 0.859, 0.1145], ["W", 0.8134, 0.5257, 0.053], ["S", 0.479, 0.1917, 0.9917], ["S", 0.4792, 0.1913, 0.1149], ["W", 0.9798, 0.8595, 0.0526], ["S", 0.6461, 0.5273, 0.9921], ["S", 0.6469, 0.5261, 0.1149], ["W", 0.9803, 0.3591, 0.0532], ["S", 0.6465, 0.0265, 0.9908], ["S", 0.6458, 0.025, 0.1145], ["Er", 0.8313, 0.1596, 0.5791], ["O", 0.923, 0.3417, 0.5128], ["O", 0.6044, 0.4641, 0.3756], ["Er", 0.7193, 0.3375, 0.5291], ["Er", 0.036, 0.6022, 0.5169], ["O", 0.4763, 0.176, 0.8406], ["Er", 0.5636, 0.9984, 0.2753], ["O", 0.409, 0.8657, 0.3335], ["Si", 0.4486, 0.3396, 0.4949], ["Si", 0.8512, 0.2096, 0.8265], ["Si", 0.3184, 0.8179, 0.7473], ["Er", 0.1259, 0.576, 0.6659], ["O", 0.6057, 0.2254, 0.3161], ["O", 0.8127, 0.1789, 0.7616], ["O", 0.3501, 0.0469, 0.5764], ["O", 0.1133, 0.8368, 0.5184], ["Er", 0.2816, 0.2353, 0.7117], ["O", 0.7445, 0.1795, 0.2259], ["Er", 0.9071, 0.955, 0.6469], ["O", 0.4995, 0.6389, 0.6003], ["O", 0.6018, 0.3324, 0.2307], ["O", 0.709, 0.1749, 0.8585], ["O", 0.0384, 0.9799, 0.8555], ["O", 0.7694, 0.7278, 0.6698], ["Er", 0.128, 0.2089, 0.8305], ["O", 0.2074, 0.4376, 0.609], ["O", 0.793, 0.3271, 0.6082], ["Er", 0.6143, 0.4806, 0.7608], ["O", 0.5143, 0.2443, 0.4693], ["Er", 0.9708, 0.5427, 0.7939], ["O", 0.0605, 0.4807, 0.2532], ["O", 0.5668, 0.4284, 0.5394], ["Er", 0.4015, 0.6042, 0.7822], ["O", 0.4336, 0.7939, 0.2331], ["O", 0.7188, 0.4811, 0.6838], ["O", 0.0011, 0.7019, 0.6684], ["Er", 0.6521, 0.2785, 0.3984], ["O", 0.1141, 0.5709, 0.4367], ["Si", 0.3895, 0.1179, 0.7858], ["O", 0.6233, 0.6677, 0.7988], ["O", 0.7712, 0.0095, 0.5071], ["O", 0.283, 0.9017, 0.4191], ["O", 0.4022, 0.4276, 0.7548], ["O", 0.9479, 0.4528, 0.7167], ["O", 0.5582, 0.0686, 0.6505], ["O", 0.7231, 0.3861, 0.8026], ["Er", 0.8297, 0.9031, 0.3373], ["Er", 0.9715, 0.5948, 0.3793], ["Si", 0.133, 0.1102, 0.398], ["O", 0.1281, 0.6528, 0.59], ["O", 0.8176, 0.5428, 0.3083], ["Si", 0.7038, 0.9919, 0.4478], ["Si", 0.4855, 0.0306, 0.5916], ["Er", 0.9764, 0.3285, 0.4311], ["Si", 0.4858, 0.2395, 0.2786], ["O", 0.9934, 0.1004, 0.5691], ["O", 0.7073, 0.9245, 0.6106], ["O", 0.2847, 0.813, 0.6843], ["Er", 0.7009, 0.5814, 0.4595], ["Si", 0.6432, 0.2768, 0.8504], ["O", 0.8797, 0.9742, 0.7365], ["O", 0.3284, 0.9509, 0.7788], ["Er", 0.3438, 0.7472, 0.4071], ["O", 0.7467, 0.0117, 0.3022], ["Er", 0.7149, 0.6291, 0.5881], ["O", 0.832, 0.5719, 0.5331], ["O", 0.3832, 0.0719, 0.269], ["O", 0.1207, 0.2533, 0.3984], ["O", 0.8913, 0.3723, 0.3594], ["O", 0.6792, 0.6926, 0.3105], ["O", 0.8574, 0.6625, 0.7564], ["O", 0.5374, 0.8654, 0.4555], ["O", 0.3232, 0.5714, 0.3537], ["O", 0.3557, 0.6021, 0.6855], ["O", 0.9289, 0.6861, 0.8493], ["O", 0.8354, 0.6941, 0.3891], ["Si", 0.9214, 0.1399, 0.7296], ["O", 0.4565, 0.4574, 0.4541], ["Er", 0.5762, 0.8237, 0.5417], ["O", 0.7913, 0.9361, 0.415], ["O", 0.2526, 0.1363, 0.7897], ["O", 0.0855, 0.0243, 0.4532], ["Er", 0.8488, 0.8257, 0.8058], ["Er", 0.2782, 0.0231, 0.4831], ["O", 0.9735, 0.3707, 0.8354], ["Er", 0.5138, 0.8407, 0.6642], ["Er", 0.7415, 0.2882, 0.6877], ["O", 0.9286, 0.8287, 0.5871], ["O", 0.4108, 0.3238, 0.2977], ["Er", 0.2671, 0.6564, 0.2889], ["Er", 0.2057, 0.2353, 0.5894], ["O", 0.4795, 0.2203, 0.7369], ["Si", 0.3664, 0.5165, 0.6342], ["O", 0.2928, 0.2311, 0.5147], ["O", 0.3021, 0.1637, 0.392], ["O", 0.7318, 0.1455, 0.4288], ["O", 0.3869, 0.3806, 0.6445], ["Er", 0.1425, 0.8537, 0.6061], ["Si", 0.7238, 0.5945, 0.3403], ["Er", 0.3699, 0.4, 0.3701], ["O", 0.1478, 0.0767, 0.651], ["O", 0.0865, 0.2348, 0.7475], ["O", 0.063, 0.001, 0.3482], ["Er", 0.8294, 0.3646, 0.2775], ["O", 0.6537, 0.3675, 0.9028], ["O", 0.895, 0.1628, 0.668], ["O", 0.6094, 0.1047, 0.5475], ["O", 0.8028, 0.4524, 0.4437], ["O", 0.4718, 0.8267, 0.7505], ["O", 0.2043, 0.6665, 0.7734], ["O", 0.4285, 0.8593, 0.5875], ["O", 0.708, 0.7342, 0.515], ["Er", 0.9256, 0.9254, 0.5135], ["Si", 0.8483, 0.6458, 0.6926], ["Er", 0.255, 0.9529, 0.3401], ["O", 0.2636, 0.447, 0.8461], ["O", 0.1371, 0.7248, 0.3273], ["O", 0.9031, 0.1008, 0.8404], ["H", 0.4623, 0.766, 0.2017], ["H", 0.0735, 0.4365, 0.2225], ["H", 0.5912, 0.408, 0.2164], ["H", 0.7993, 0.1336, 0.2321], ["H", 0.1995, 0.4726, 0.8628], ["H", 0.7467, 0.4456, 0.9088], ["H", 0.1057, 0.9478, 0.8557], ["H", 0.9625, 0.7137, 0.8848]]}, "definitions": "The barrier for holes is the channel's valence edge less the insulator's, and that for electrons is the insulator's conduction edge less the channel's. By our own rule, the glass's valence edge passes over one filled level for every 20 anions, which in oxides usually puts it 0.2 to 0.7 eV under the highest, and with nitrogen can put it further. Its conduction edge passes over up to as many empty levels that are spread over fewer than ten atoms.", "run_times": ["r²SCAN and HSE06 on the channel in our DFT code, 2 runs (3 to 12 atoms): 22 to 28 s each on 16 vCPUs (AMD EPYC, Intel Xeon).", "melt, quench and vibrations of the glass with PET-MAD, 6 runs (106 atoms): 1,964 to 2,140 s each on 4 vCPUs (AMD EPYC).", "r²SCAN relaxation of the glass in our DFT code, 6 runs (106 atoms): 131 to 493 s each on 16 vCPUs (AMD EPYC, Intel Xeon).", "levels of the glass in our DFT code, once with HSE06 and twice with dielectric-dependent PBE0, 6 runs (106 atoms): 230 to 406 s each on 16 vCPUs (AMD EPYC, Intel Xeon).", "melt and quench of the film with PET-MAD, 16 runs (126 atoms): 1,386 to 2,159 s each on 4 vCPUs (AMD EPYC).", "relaxation of the sheet on the film with PET-MAD and D3, 16 runs (162 atoms): 389 to 537 s each on 4 vCPUs (AMD EPYC).", "r²SCAN+rVV10 relaxation of the stack in our DFT code, 16 runs (162 atoms): 60 to 355 s each on 16 vCPUs (AMD EPYC, Intel Xeon)."]}